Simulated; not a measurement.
{"formula": "Rb2PmDySe4", "space_group": "P2/m", "property": "Bader charges", "method": {"name": "r²SCAN+rVV10, with Bader's analysis of the density", "program": "our DFT code", "known_error": "In our tests on ten compounds of lanthanides with 4f in the core, our DFT code's charge on the lanthanide was 0.03 to 0.08 e higher than VASP's, and no other element's differed by more."}, "notes": ["A Bader charge is not an oxidation state: in a salt it's usually smaller, and in an alloy it also counts how the atoms share the space.", "Our own script averages the atoms' charges, and gives any maximum of the density on a bond between two like atoms of a non-metal or metalloid to those atoms.", "The remaining notes are on the crystal's structure and ground state.", "Pm and Dy are calculated as trivalent, with their 4f electrons held in the core, so those moments and levels are left out. Their PAW files are pslibrary's, regenerated with an added f projector that was set by agreement with VASP.", "The gap in r²SCAN+rVV10 is usually too narrow, but the 4f levels that are left out, above all Pr's and Tb's, can really lie inside a wide gap, and make the real one narrower still."], "structure": {"cell": {"a": 7.356, "b": 4.246, "c": 8.275, "beta": 107.22}, "sites": [["Rb", "1a", 0, 0, 0], ["Rb", "1e", 0.5, 0.5, 0], ["Pm", "1f", 0, 0.5, 0.5], ["Dy", "1g", 0.5, 0, 0.5], ["Se", "2m", 0.2399, 0, 0.7011], ["Se", "2n", 0.2731, 0.5, 0.3016]], "relaxed_in": "r²SCAN+rVV10", "starting_structure": "a calculated one from the Alexandria database"}, "values": {"mean_charges_e": {"Rb": 0.79, "Pm": 1.88, "Dy": 1.91, "Se": -1.34}, "mean_basin_volumes_Å3": {"Rb": 28.2, "Pm": 19.3, "Dy": 16.8, "Se": 38.6}}, "ground_state": {"method": "r²SCAN+rVV10", "program": "our DFT code", "energy_above_hull_meV_per_atom": 3, "magnetic_order_without_4f_moments": "none"}, "run_times": {"this_property": ["Our DFT code, r²SCAN+rVV10 single point with Bader charges (8 atoms, 168 k-points): 43 s on 4 vCPUs (Intel Xeon)."]}}